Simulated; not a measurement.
{"formula": "As2SeS2", "space_group": "P2_1/c", "property": "point defect", "of": {"defect": "Se on S's site", "site": ["S", "4e", 0.0603, 0.7044, 0.5987]}, "method": {"name": "r²SCAN+rVV10 supercell at one k-point, searched from several starting structures in PBEsol, corrected for its size, and set against HSE06's band edges", "program": "VASP 6.6.1, with our DFT code for the band edges and the permittivity, and pydefect 0.10.1 for the correction"}, "notes": ["Charges from +2 to −2 were calculated, in a supercell of 60 atoms whose images lie 9.5 Å apart. There, at one mean-value k-point, away from Γ, VASP relaxed 16 defect structures with PBEsol, and then, with r²SCAN+rVV10, the best at each charge that the defect held. A relaxation stops, often at its first step in the second functional, once it is predicted to gain under 4 meV more in the first or 8 meV in the second, and that gain is counted. One that runs out of steps may have up to 50 meV left. The size correction (after Kumagai and Oba) uses a static permittivity of 7.8 to 15.4 by axis. Of two sites it is on the one that is lowest at a charge of 0, by 0.02 eV in PBEsol. Its other charges were started only there, and on another site its levels may differ.", "An electron that might trap itself beside it wasn't sought. Only the nearest neighbours are listed, so longer bonds may be left out.", "The remaining notes are on the crystal's structure and ground state.", "The gap in r²SCAN+rVV10 is typically 20 to 30% too narrow, by our tests."], "caution": "The crystal's structure or ground state is in some doubt; see the notes after the results.", "structure": {"cell": {"a": 4.483, "b": 9.459, "c": 11.922, "beta": 107.48}, "sites": [["As", "4e", 0.053, 0.1288, 0.2786], ["As", "4e", 0.288, 0.673, 0.9832], ["Se", "4e", 0.1803, 0.0825, 0.6633], ["S", "4e", 0.0603, 0.7044, 0.5987], ["S", "4e", 0.3688, 0.6313, 0.3831]], "relaxed_in": "r²SCAN+rVV10", "starting_structure": "a calculated one from the Materials Project"}, "values": {"host_band_gap_eV": 1.79, "stable_charges": [0], "transition_levels": [], "formation_energy_with_fermi_level_at_valence_band_top_eV": {"0": -0.02}, "formation_energy_with_fermi_level_in_mid_gap_eV": -0.02, "growth_for_these_energies": {"favours_the_defect": "most", "chemical_potentials_from_elements_at_0_K_eV": {"Se": 0.0, "S": -0.05}, "in_equilibrium_with": ["the phases into which the crystal would decompose, in its place", "solid As₂S₃ from the Materials Project", "solid As₂Se₂S from our own calculations"]}}, "ground_state": {"method": "r²SCAN+rVV10", "program": "our DFT code", "energy_above_hull_meV_per_atom": 20, "magnetic_order": "none"}, "notes_on_the_results": {"notes": ["Aligned by the mean electrostatic potential, HSE06's valence-band top lies 0.31 eV below r²SCAN+rVV10's, and its conduction-band bottom 0.25 eV above r²SCAN+rVV10's, whose gap is 1.23 eV with the supercell's settings. Unless it is said below, a deep level stays put while those edges move, so its depth changes by that edge's shift.", "The defect is neutral at every Fermi level, with no level in the gap.", "At a charge of 0, it has 2 As at 2.40 to 2.45 Å, where S had 2 As at 2.26 to 2.31 Å.", "These energies put the crystal 12 meV per atom above its competing phases of other formulas, which is within the functional's error, so it is taken as level with them, which narrows the chemical potentials' range or fixes them.", "When neutral it costs about nothing, so it mixes freely with the host.", "The remaining notes are on the crystal's structure and ground state.", "The crystal's relaxation moved far from the starting structure.", "The crystal lies 20 meV per atom above another structure of this formula, one from our own calculations in space group P2_1/c too but with its atoms arranged differently."], "on_the_method": {"known_error": "This sort of defect wasn't checked systematically, but donors' levels deeper than 0.1 eV were 0.4 eV from measured ones on average, and anion vacancies' 0.6 eV; formation energies were 0.5 eV off for Schottky and Frenkel pairs, nearly all in halides, and a like calculation of neutral oxygen vacancies was 0.8 eV off."}}, "run_times": {"this_property": ["Our DFT code, r²SCAN single point (20 atoms, 20 k-points): 13 s on 4 vCPUs (AMD EPYC).", "Our DFT code, r²SCAN single point (20 atoms, 84 k-points): 14 s on 16 vCPUs (AMD EPYC).", "Our DFT code, r²SCAN single point with band energies, 2 runs (20 atoms, 20 k-points): 9 s (bands at 19 k-points) and 15 s (bands at 63 k-points) on 16 vCPUs (AMD EPYC).", "Our DFT code, HSE06 single point with band energies (20 atoms, 45 k-points, bands at 2 k-points): 3.9 min on 32 vCPUs (AMD EPYC).", "Our DFT code, r²SCAN single point with band energies (20 atoms, 48 k-points, bands at 4 k-points): 9 s on 16 vCPUs (AMD EPYC).", "Our DFT code, r²SCAN DFPT Γ-point phonons, permittivity and Born charges with their ground state (20 atoms, 48 k-points, further k-points of its own for the field's response): 2.5 min on 16 vCPUs (AMD EPYC).", "pydefect, finite-size charge corrections, 12 runs: 2 to 3 s each on 4 vCPUs (AMD EPYC), summing to 33 s.", "Its runs, timed or not, include those on the perfect crystal, and any on an element, but not those behind its hull of competing phases."]}}